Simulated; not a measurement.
{"formula": "Y2Pd3Pt3", "space_group": "Pmmm", "property": "orbital make-up of the electronic states", "method": {"name": "r²SCAN, with Löwdin's projections of the states", "program": "our DFT code", "known_error": "In our tests on 61 crystals, our DFT code and VASP agreed within 0.05 eV on a centre and 1 point on a share nine times in ten, but another choice of orbitals often changes a share by 10 to 60% of itself, and typically moves a centre by 0.1 eV, or by 0.3 for an early metal's d and 0.7 for a metal's p."}, "notes": ["Our DFT code projects the states on free atoms' orbitals, made orthogonal by Löwdin's method, and our own script averages over energy, so counts and shares are approximate.", "A shell's centre is the mean energy of the middle 80% of its filled states, over all its element's atoms, and its marks are the means around their 10% and 90% points. Its count includes its share of the bonds, so a formally empty shell has one too.", "Energies are from the Fermi level, and states are counted down to −12 eV, or −17 for Y 4d. A shell may have gaps between its marks, so its centre is a mean and needn't be a level. Weight in a distant band can pull a mark far out, and the centre too.", "Densities of states are of both spins, and are converged to about 5%, except beside narrow peaks and in dips. Those at the Fermi level are averaged over about 0.1 eV, so beside a steep edge they take in its tail.", "The rest of the states lies in shells that aren't named, such as most elements' outer s, or in no orbital, as between the atoms. Most metals' empty p shells aren't projected on, so their neighbours' counts and shares take in part of that weight.", "The d shell of Y is wide enough to take in part of the neighbours' states, so its weight in the filled states and at the Fermi level can be too high.", "These states are calculated without spin–orbit coupling, which would split Pt 5d."], "values": {"filled_shells": {"Y 4d": {"electrons_per_atom": 2.1, "centre_eV": -3.04, "lower_mark_eV": -5.0, "upper_mark_eV": -0.6}, "Pd 4d": {"electrons_per_atom": 9.3, "centre_eV": -2.64, "lower_mark_eV": -4.4, "upper_mark_eV": -1.0}, "Pt 5d": {"electrons_per_atom": 9.0, "centre_eV": -2.81, "lower_mark_eV": -4.5, "upper_mark_eV": -0.9}}, "states_at_the_fermi_level_per_eV_per_atom": 0.56, "mean_states_per_eV_per_atom_in_ranges_from_the_fermi_level": {"−1.5 to 0 eV": 0.96, "−0.3 to 0 eV": 0.82, "0 to 0.3 eV": 0.38, "0 to 1.5 eV": 0.16}, "shares_at_the_fermi_level_percent": {"Pt 5d": 38, "Pd 4d": 27, "Y 4d": 15, "the rest": 20}, "states_at_the_fermi_level_per_eV_per_atom_of_its_element": {"Y 4d": 0.33, "Pd 4d": 0.4, "Pt 5d": 0.56}}, "structure": {"cell": {"a": 4.085, "b": 4.133, "c": 8.144}, "sites": [["Y", "2q", 0, 0, 0.2503], ["Pd", "1b", 0.5, 0, 0], ["Pd", "1d", 0.5, 0, 0.5], ["Pd", "1e", 0, 0.5, 0], ["Pt", "1g", 0, 0.5, 0.5], ["Pt", "2t", 0.5, 0.5, 0.2499]], "relaxed_in": "r²SCAN", "starting_structure": "a calculated one from the Alexandria database"}, "ground_state": {"method": "r²SCAN", "program": "our DFT code", "energy_above_hull_meV_per_atom": 1, "magnetic_order": "none"}, "notes_on_the_results": {"notes": ["Within 1.5 eV of the Fermi level the density of states, per eV and atom and averaged over about 0.1 eV, is highest (1.49) at the lower end of that range. Within 1.5 eV of the Fermi level it is lowest (0.050) at +1.30 eV."]}, "run_times": {"this_property": ["Our DFT code, r²SCAN single point with density of states (8 atoms, 405 k-points, 2,048-point k-mesh for the density of states): 26 s on 16 vCPUs (Intel Xeon)."]}}